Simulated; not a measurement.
{"formula": "CaWF5", "space_group": "C2/c", "property": "surface energy and band edges", "of": {"face": "(1 1 -1)", "terminations": ["F, with F at 0.25 Å and W at 0.67 Å beneath it as cut", "Ca, with F at 0.09 Å beneath it as cut"]}, "method": {"name": "r²SCAN+U (U = 3 eV on W) on a slab", "program": "dft"}, "notes": ["The cut breaks 8.7 Ca–F (2.19 to 2.47 Å) and 4.4 W–F (2.08 to 2.09 Å) bonds per nm², for the two new faces together.", "The slab's two sides differ, so its energy and stress are their means, and any pair of numbers is in the order of the terminations.", "With a U, the d or f electrons at a face may have several states, and no other was sought.", "The slab is bare and stoichiometric. A learned potential (PET-OMat) chose its cut.", "The values leave out spin–orbit coupling.", "The remaining notes are on the crystal's structure and ground state.", "The gap in r²SCAN+U may be too narrow, but a U on Mo or W can also open a gap in a crystal that is really a metal.", "The magnetic orders were compared without spin–orbit coupling, which is strong on W, and can change which is lowest.", "r²SCAN+U can choose the wrong magnetic order, or give one to a crystal that really has none."], "caution": "Some of these results are doubtful; see the notes after them.", "values": {"mean_surface_energy_J_per_m2": null, "ionisation_energy_eV": null, "electron_affinity_eV": null}, "structure": {"cell": {"a": 9.248, "b": 6.797, "c": 7.78, "beta": 113.97}, "sites": [["Ca", "4e", 0, 0.4656, 0.25], ["W", "4a", 0, 0, 0], ["F", "4e", 0, 0.1133, 0.25], ["F", "8f", 0.0087, 0.3036, 0.9701], ["F", "8f", 0.2406, 0.0286, 0.627]], "relaxed_in": "r²SCAN+U (U = 3 eV on W)", "starting_structure": "a calculated one from the Alexandria database", "slab": {"atoms": 70, "thickness_A": 24.4, "surface_cell": {"a": 5.74, "b": 8.01, "gamma": 84.0}}}, "ground_state": {"method": "r²SCAN+U", "program": "dft", "energy_above_hull_meV_per_atom": 49, "magnetic_order": "antiferromagnetic"}, "notes_on_the_results": {"notes": ["As cut, the slab has an electric field inside, from a polar cut or from charge that passes between its sides, and it wasn't relaxed. Another termination of this face needn't have one. Such a field tilts a slab's levels, and makes its energy depend on its thickness. So its figures are unreliable, and none is given as a value.", "The remaining notes are on the crystal's structure and ground state.", "The lowest calculated mixture of competing phases rests on the fitted energy of W, with which that metal's compounds are usually off by 0.1 eV for each of its atoms, and seldom by over 0.3. Alloys and other metal-rich compounds of W are left out in r²SCAN+U, and one of them might lower the mixture.", "In rougher runs, whose k-points may differ, another magnetic order lies only 2.2 meV per W above the one that is given, and has a gap in r²SCAN+U that is about 0.3 eV narrower."], "on_the_method": {"known_error": "None applies, since it gives no value."}}, "run_times": {"this_property": ["The learned potential PET-OMat, first guess at the structure, which DFT may not use (14 atoms): 10 s on 4 vCPUs (Intel Xeon).", "The learned potential PET-OMat, screening and relaxations of candidate slabs, 4 runs: from 95 s (at most 96 atoms, 1 face) to 12 min (at most 96 atoms, 15 faces) on 16 vCPUs (AMD EPYC), summing to 27 min.", "r²SCAN+U relaxation in a fixed cell, 9 runs (spin-polarised, cell with vacuum): from 86 s (84 atoms, 3 k-points, 11 steps) to 27 min (70 atoms, 35 k-points, 7 steps) on 16 vCPUs, summing to 53 min.", "r²SCAN+U single point, 21 runs (spin-polarised): from 6 s (14 atoms, 64 k-points) to 28 min (70 atoms, 70 k-points, cell with vacuum) on 16 vCPUs, summing to 96 min.", "r²SCAN+U single point with band energies, 3 runs (spin-polarised, cell with vacuum): from 5.1 min (126 atoms, 6 k-points, bands at 17 k-points) to 13 min (140 atoms, 6 k-points, bands at 17 k-points) on 16 vCPUs, summing to 24 min.", "r²SCAN+U single point with band energies, 2 runs (14 atoms, bands at 1 k-point, spin-polarised): 26 s (45 k-points) and 27 s (30 k-points) on 4 vCPUs (Intel Xeon).", "HSE06 single point, 6 runs (spin-polarised): from 24 s (14 atoms, 30 k-points) to 15 min (84 atoms, 4 k-points, cell with vacuum) on 16 vCPUs, summing to 44 min.", "PBEsol+U single point (14 atoms, 15 k-points, spin-polarised): 8 s on 4 vCPUs (AMD EPYC).", "Together these used 66 vCPU-hours.", "These runs were for 5 cuts of its faces together."]}}